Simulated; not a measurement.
{"formula": "Ti2AlN", "space_group": "P6_3/mmc", "property": "shifts of the vibrations at Γ with pressure", "method": {"name": "harmonic modes at Γ, from force constants by perturbation theory in r²SCAN, in cells with 2% less and more volume, with the shape and atoms relaxed", "program": "The DFT code, with our own scripts for the modes and their slopes", "known_error": "In our only test on a metal, Sb, the slope was nearly twice the measured one, while in 14 insulators without moments, half of 62 measured slopes, all under 10 cm⁻¹ per GPa, were met within 0.4."}, "notes": ["A Grüneisen parameter is −d ln ν/d ln V, and a slope is that times the frequency over the bulk modulus, both at zero pressure and 0 K.", "In our tests, two codes' Grüneisen parameters differed by up to 0.15 for lines above 170 cm⁻¹, and mostly by up to 0.4 for those from 90 to 150, and none under 90 was compared. For a line near 90 cm⁻¹ that pressure softens fast, they were −5.9 and −4.4.", "The k-points can move a metal's low modes far: in our tests a denser mesh raised one by half in one metal, and made a large imaginary one real in another."], "caution": "Some of these results are doubtful; see the notes after them.", "structure": {"cell": {"a": 2.977, "c": 13.607}, "sites": [["Ti", "4f", "1/3", "2/3", 0.5857], ["Al", "2c", "1/3", "2/3", 0.25], ["N", "2a", 0, 0, 0]], "relaxed_in": "r²SCAN", "starting_structure": "a calculated one from the Materials Project"}, "values": {"highest_mode_slope_cm-1_per_GPa": 4.3, "highest_mode_gruneisen_parameter": 1.2, "least_gruneisen_parameter_of_modes_from_50_cm-1": 1.2, "modes": [{"frequency_cm-1": 153, "symmetry": "E2g", "allowed_in": "Raman", "gruneisen_parameter": 1.4, "slope_cm-1_per_GPa": 1.3, "kinetic_energy_and_motion": "Al 79%, Ti 21%"}, {"frequency_cm-1": 193, "symmetry": "E1u", "allowed_in": "infrared", "gruneisen_parameter": 1.6, "slope_cm-1_per_GPa": 1.9, "kinetic_energy_and_motion": "Al 80%, Ti 18%"}, {"frequency_cm-1": 231, "symmetry": "E1g", "allowed_in": "Raman", "gruneisen_parameter": 1.46, "slope_cm-1_per_GPa": 2.0, "kinetic_energy_and_motion": "Ti 100%"}, {"frequency_cm-1": 234, "symmetry": "E2g", "allowed_in": "Raman", "gruneisen_parameter": 1.57, "slope_cm-1_per_GPa": 2.2, "kinetic_energy_and_motion": "Ti 79%, Al 21%"}, {"frequency_cm-1": 353, "symmetry": "A2u", "allowed_in": "infrared", "gruneisen_parameter": 2.02, "slope_cm-1_per_GPa": 4.2, "kinetic_energy_and_motion": "Al 80%, Ti 17%"}, {"frequency_cm-1": 365, "symmetry": "A1g", "allowed_in": "Raman", "gruneisen_parameter": 1.24, "slope_cm-1_per_GPa": 2.7, "kinetic_energy_and_motion": "Ti 100%"}, {"frequency_cm-1": 533, "symmetry": "A2u", "allowed_in": "infrared", "gruneisen_parameter": 1.36, "slope_cm-1_per_GPa": 4.3, "kinetic_energy_and_motion": "N 87%; stretches Ti–N"}, {"frequency_cm-1": 538, "symmetry": "B2u", "allowed_in": "neither Raman nor infrared", "gruneisen_parameter": 1.41, "slope_cm-1_per_GPa": 4.5, "kinetic_energy_and_motion": "N 88%; stretches Ti–N"}, {"frequency_cm-1": 601, "symmetry": "E2u", "allowed_in": "neither Raman nor infrared", "gruneisen_parameter": 1.2, "slope_cm-1_per_GPa": 4.3, "kinetic_energy_and_motion": "N 88%; stretches Ti–N"}, {"frequency_cm-1": 602, "symmetry": "E1u", "allowed_in": "infrared", "gruneisen_parameter": 1.2, "slope_cm-1_per_GPa": 4.3, "kinetic_energy_and_motion": "N 88%; stretches Ti–N"}], "other_modes_as_cm-1_and_gruneisen_parameter": [[109, 1.5], [164, 1.8], [257, 1.45], [390, 1.85]], "bulk_modulus_GPa": 168, "percent_change_of_axes_for_1_percent_of_volume": {"a": 0.33, "c": 0.34}}, "measured": ["Measured: bulk modulus 169 GPa (powder, synchrotron X-ray diffraction in a diamond anvil cell to about 50 GPa).", "Measured: bulk modulus 169 GPa (MAX phase)."], "ground_state": {"method": "r²SCAN", "program": "dft", "energy_above_hull_meV_per_atom": 0, "magnetic_order": "none"}, "notes_on_the_results": {"notes": ["If it's really a metal, free electrons largely hide the infrared lines.", "A separate calculation of its harmonic spectrum, by frozen waves, found no imaginary mode at its own wavevectors."]}, "run_times": {"this_property": ["r²SCAN relaxation in a fixed cell, 5 runs (8 atoms, 1,156 k-points): from 5 s (2 steps) to 17 s (3 steps) on 16 vCPUs, summing to 43 s.", "r²SCAN DFPT Γ-point phonons with their ground state, 3 runs (8 atoms, 1,156 k-points): 3.9 to 4.9 min each on 16 vCPUs (AMD EPYC), summing to 13 min.", "Together these used 3.6 vCPU-hours."]}}